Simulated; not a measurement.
{"formula": "Ni2MnPtO8", "space_group": "P2/m", "property": "electric field gradients and quadrupole couplings", "method": {"name": "r²SCAN+U (U = 2.4 eV on Ni and 1.7 eV on Mn)", "program": "our DFT code", "known_error": "In our tests on 74 crystals, none a known magnet or with a U, 83 quadrupole couplings lay typically 10% from the measured ones, but small ones can be far off, and in four salts with nearly degenerate d orbitals Fe's Mössbauer splittings were mostly 1.6 to 3 times too large."}, "notes": ["The gradients are for atoms at rest. Vzz is the tensor's principal value of largest size. A coupling is the size of eQVzz/h, for the isotope's tabulated quadrupole moment Q (Stone, IAEA, INDC(NDS)-0833, 2021). A site's number counts its element's sites in the structure's order.", "Spin–orbit coupling is left out, which can move the gradients at and beside Pt. In our tests it moved some heavy elements' by next to nothing, and Bi's in Bi₂Se₃ by over half.", "The gradient at Ni is less sure than the known error says. In our repeats of gradients over 0.3 × 10²¹ V/m² that passed our other checks, our DFT code's and VASP's sizes differed by over a quarter at 17 of 48 sites of Ni and 12 of 44 of Ir, against 4% of all others.", "The gradients are those of the magnetic state, whose order, uneven filling of the orbitals or slight distortion can give a site a gradient or an asymmetry that the structure's symmetry forbids. Where it makes a site's atoms differ, the largest is given. An NQR line leaves out the hyperfine field of that order, which would split it.", "The remaining notes are on the crystal's structure and ground state.", "The magnetic orders were compared without spin–orbit coupling, which is strong on Pt, and can change which is lowest.", "r²SCAN+U can choose the wrong magnetic order, or give one to a crystal that really has none."], "caution": "Some of these results are doubtful; see the notes after them.", "values": {"sites": {"Ni": {"Vzz_1e21_V_per_m2": -0.52, "asymmetry": 0.2, "isotope": "61Ni", "quadrupole_coupling_size_MHz": 2.03, "highest_NQR_line_MHz": 1.02}, "Mn": {"Vzz_1e21_V_per_m2": -3.17, "asymmetry": 0.3, "Vzz_axis": "towards a neighbouring O", "isotope": "55Mn", "quadrupole_coupling_size_MHz": 25.3, "highest_NQR_line_MHz": 7.45}, "Pt": {"Vzz_1e21_V_per_m2": null}, "O1": {"Vzz_1e21_V_per_m2": -13.8, "asymmetry": 0.04, "isotope": "17O", "quadrupole_coupling_size_MHz": 8.53, "highest_NQR_line_MHz": 2.56}, "O2": {"Vzz_1e21_V_per_m2": -10.6, "asymmetry": 0.51, "isotope": "17O", "quadrupole_coupling_size_MHz": 6.54, "highest_NQR_line_MHz": 1.88}, "O3": {"Vzz_1e21_V_per_m2": -11.5, "asymmetry": 0.54, "isotope": "17O", "quadrupole_coupling_size_MHz": 7.15, "highest_NQR_line_MHz": 2.04}}}, "structure": {"cell": {"a": 4.325, "b": 5.929, "c": 4.492, "beta": 90.73}, "sites": [["Ni", "2i", 0, 0.2457, 0], ["Mn", "1g", 0.5, 0, 0.5], ["Pt", "1h", 0.5, 0.5, 0.5], ["O", "2m", 0.2259, 0, 0.1678], ["O", "2n", 0.2233, 0.5, 0.1613], ["O", "4o", 0.2734, 0.2417, 0.665]], "relaxed_in": "r²SCAN+U (U = 2.4 eV on Ni and 1.7 eV on Mn)", "starting_structure": "a calculated one from the Alexandria database"}, "ground_state": {"method": "r²SCAN+U", "program": "our DFT code", "energy_above_hull_meV_per_atom": 123, "magnetic_order": "ferrimagnetic"}, "notes_on_the_results": {"notes": ["In 10²¹ V/m², Vzz comes out as +9.4 (asymmetry 0.40) at Pt. That isn't given as a value, since it's what is left of large parts that cancel, on which our codes have disagreed.", "By Löwdin's projections, Mn's d orbitals hold 4.94 electrons, and dxy + dx²−y² − (dxz + dyz)/2 − dz² is −0.12, with z along the axis of Vzz. These counts move charge from anions to cations, so they compare only between sites with like neighbours, and to about 0.03 electron. A positive imbalance makes Vzz more positive, but uneven p orbitals, which aren't counted, often outweigh it.", "At Ni, O1, O2 and O3, a coarser mesh of k-points may change the gradient by up to a quarter, or by 0.04 × 10²¹ V/m² where it is small.", "The remaining notes are on the crystal's structure and ground state.", "The electrons with a U may settle in several states, and this is the lowest that a search found in this cell.", "The crystal comes out as a metal with its U, which suits insulators: a U favours moments, and an order of charges or orbitals that would open a gap can be missed."]}, "run_times": {"this_property": ["Our DFT code, r²SCAN+U single point with electric field gradients, 2 runs (12 atoms, spin-polarised): 79 s (768 k-points) and 3.7 min (1,584 k-points) on 16 vCPUs.", "Our DFT code, r²SCAN+U single point (12 atoms, 768 k-points, spin-polarised): 72 s on 16 vCPUs (AMD EPYC).", "Together these used 1.7 vCPU-hours."]}}